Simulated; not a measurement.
{"formula": "PtAuTeO6", "space_group": "C2/c", "property": "electronic permittivity and Born charges", "method": {"name": "HSE06 perturbation theory, with the ions held, on the structure from r²SCAN, in its magnetic order", "program": "dft", "known_error": "In our tests of HSE06 on 15 magnetic insulators, beside four in which it gave no value or didn't finish, the electronic permittivity was typically 6% from the measured one, and no crystal's mean error was much over 10%, except in two compounds of Eu, whose values were 20 and 51% too high, but no tested crystal had a moment on a 4d or 5d metal."}, "notes": ["The indices and the reflectance, at normal incidence, hold well below the gap and above the vibrations, and the polarisability is by Clausius and Mossotti's relation. A single permittivity is a mean over directions, and the single index and the reflectance follow from the mean electronic permittivity. The principal indices are listed lowest first, and the birefringence is their spread.", "Tensors have x along a and y in the plane of a and b, and a Born tensor is that of the atom at its site's listed position, with a row for each direction of the field. An element's sites are numbered in the structure's order.", "The structure's stability wasn't tested in HSE06.", "The values leave out spin–orbit coupling.", "The remaining notes are on the crystal's structure and ground state.", "r²SCAN can choose the wrong magnetic order, or give one to a crystal that really has none."], "caution": "Some of these results are doubtful; see the notes after them.", "values": {"electronic_permittivity": 6.2, "refractive_index": 2.49, "principal_refractive_indices": [2.386, 2.408, 2.665], "birefringence": 0.279, "reflectance_below_the_gap": 0.182, "electronic_polarisability_Å3_per_formula_unit": 17.4, "electronic_permittivity_tensor": [[7.1, 0, 0.06], [0, 5.8, 0], [0.06, 0, 5.69]], "born_charges_e": [{"site": "Pt", "mean": 2.68, "tensor": [[3.35, 0, -0.02], [0, 2.87, 0], [-0.58, 0, 1.83]]}, {"site": "Au", "mean": 2.68, "tensor": [[2.8, 0.91, 0.25], [0.56, 1.89, -0.2], [0.3, -0.38, 3.35]]}, {"site": "Te", "mean": 5.26, "tensor": [[5.51, 0, 0.32], [0, 6.67, 0], [0.94, 0, 3.59]]}, {"site": "O1", "mean": -1.86, "tensor": [[-1.55, 0.11, -0.97], [0.04, -2.44, 0.11], [-0.85, -0.24, -1.59]]}, {"site": "O2", "mean": -1.78, "tensor": [[-2.36, 0.23, 0.81], [0.11, -1.34, 0.48], [0.61, 0.57, -1.65]]}, {"site": "O3", "mean": -1.67, "tensor": [[-1.92, 0.56, -0.11], [0.84, -1.93, 0.45], [-0.1, 0.5, -1.15]]}]}, "structure": {"cell": {"a": 5.119, "b": 9.277, "c": 9.695, "beta": 94.05}, "sites": [["Pt", "4e", 0, 0.3737, 0.25], ["Au", "4a", 0, 0, 0], ["Te", "4e", 0, 0.7033, 0.25], ["O", "8f", 0.1548, 0.4595, 0.8604], ["O", "8f", 0.1891, 0.1474, 0.8648], ["O", "8f", 0.2005, 0.2214, 0.3566]], "relaxed_in": "r²SCAN", "starting_structure": "a calculated one from the Alexandria database"}, "ground_state": {"method": "r²SCAN", "program": "dft", "energy_above_hull_meV_per_atom": 57, "magnetic_order": "antiferromagnetic", "kind_of_order_is_decided_in_this_method": false}, "notes_on_the_results": {"notes": ["Where the gap without exact exchange is narrow or closed, as it is here, HSE06's electronic permittivity can be far off.", "The remaining notes are on the crystal's structure and ground state.", "The crystal's relaxation began in space group P-31c with 18 atoms in the primitive cell, and didn't keep that symmetry.", "The magnetic order is undecided, since the states that were compared may fill their orbitals differently.", "Against the structure on which the magnetic orders were first compared, the lowest one's relaxation strains the crystal by up to 4.4% and shifts atoms by up to 0.39 Å.", "The ground state's band edges weren't searched for again with spin–orbit coupling, so its gap with that may be too wide.", "Without a U, the gap in r²SCAN of a compound with moments on an open d shell can be several times too narrow."]}, "run_times": {"this_property": ["HSE06 single point (36 atoms, 20 k-points, spin-polarised): 3.6 min on 16 vCPUs (Intel Xeon).", "HSE06 DFPT permittivity and Born charges with their ground state (36 atoms, 20 k-points, further k-points of its own for the field's response, spin-polarised): 43 min on 32 vCPUs (Intel Xeon).", "Together these used 24 vCPU-hours."]}}